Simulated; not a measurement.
{"formula": "KBa2AcS4", "space_group": "P2/m", "property": "spin–orbit splittings at the band edges", "method": {"name": "r²SCAN with spin–orbit coupling", "program": "dft", "known_error": "In our tests on 11 semiconductors with no atom heavier than tellurium, r²SCAN's split-off energies were typically 5% under the measured ones (in Carrier and Wei, arXiv:cond-mat/0403409), while its gaps are usually too narrow, and its spin splittings have had only one test against measurement (Sakano et al., arXiv:1205.3005)."}, "notes": ["The bands, and so the gap, were made self-consistent with spin–orbit coupling, with no atom moved.", "The crystal has an inversion, which with time reversal keeps every level twofold, so no band's spins are split.", "The remaining notes are on the crystal's structure and ground state.", "The gap in r²SCAN+rVV10 is typically 20 to 30% too narrow, by our tests."], "structure": {"cell": {"a": 7.671, "b": 4.467, "c": 7.686, "beta": 108.76}, "sites": [["K", "1a", 0, 0, 0], ["Ba", "1e", 0.5, 0.5, 0], ["Ba", "1g", 0.5, 0, 0.5], ["Ac", "1f", 0, 0.5, 0.5], ["S", "2m", 0.2363, 0, 0.735], ["S", "2n", 0.2472, 0.5, 0.2665]], "relaxed_in": "r²SCAN+rVV10", "starting_structure": "a calculated one from the Alexandria database"}, "values": {"r²SCAN_gap_without_the_coupling_eV": 1.99, "r²SCAN_gap_with_the_coupling_eV": 1.96, "valence_top_at": "Γ", "conduction_bottom_at": "Γ", "valence_spin_splitting_meV": 0, "valence_spin_splitting_coefficient_α_eV_Å": 0, "conduction_spin_splitting_meV": 0, "conduction_spin_splitting_coefficient_α_eV_Å": 0}, "ground_state": {"method": "r²SCAN+rVV10", "program": "dft", "energy_above_hull_meV_per_atom": 42, "magnetic_order": "none"}, "notes_on_the_results": {"notes": ["Without the coupling, the valence edge at Γ has three levels within 274 meV. With it, the second pair of levels there lies 101 meV lower than the first, and the third 292 meV lower. The closest fit to one threefold level has a split-off energy of 104 meV. That doesn't count as a value, since the fit misses one of the levels by 27 meV.", "Without the coupling, the conduction edge isn't a threefold level that lies clear of the other bands, so it gets no split-off energy."]}, "run_times": {"this_property": ["r²SCAN single point, 2 runs (8 atoms): 10 s (36 k-points) and 27 s (144 k-points) on 4 vCPUs (Intel Xeon).", "r²SCAN single point with band energies, 2 runs (8 atoms, 36 k-points): 11 s (bands at 5 k-points) and 35 s (bands at 94 k-points) on 4 vCPUs (Intel Xeon).", "r²SCAN+SOC single point with band energies (8 atoms, 36 k-points, with a search for the band edges over many further k-points): 3.4 min on 16 vCPUs (Intel Xeon).", "Together these used 60 vCPU-minutes."]}}